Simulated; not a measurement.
{"formula": "BaCaGa4O8", "space_group": "Imm2", "property": "quasiparticle band gap", "method": {"name": "G₀W₀ from r²SCAN, without phonons or spin–orbit coupling, but for the values that name the coupling", "program": "dft", "known_error": "In our tests on 25 oxides such as SnO₂, CaO and LaAlO₃, G₀W₀ from r²SCAN missed 12 measured band gaps by 0.4 eV on average, either way, and lay 0.3 above 13 edges of absorption."}, "notes": ["For the gap with spin–orbit coupling, each band edge is moved as the coupling moves it in r²SCAN.", "Excitons absorb light below this gap: by some tens of meV in a covalent semiconductor, by up to several tenths of an eV in an oxide, and by 1 to 4 eV where molecular ions or separate groups, such as NO₂⁻ or VO₄³⁻, hold them.", "The DFT code gives the quasiparticle levels, and our own scripts extrapolate them in plane waves and k-points and interpolate them onto a denser mesh of k-points.", "Coordinates of k are in the reciprocal axes of the conventional cell."], "caution": "Some of these results are doubtful; see the notes after them.", "values": {"band_gap_eV": 5.81, "gap_type": "direct, or nearly so", "valence_top_at": "Γ", "conduction_bottom_at": "Γ", "least_direct_gap_eV": 5.81, "numerical_error_eV": 0.08, "quasiparticle_weight_at_valence_top": 0.78, "quasiparticle_weight_at_conduction_bottom": 0.84, "gap_between_the_same_states_in_r²SCAN_eV": 3.85, "gap_between_the_same_states_with_bare_exchange_eV": 13.1, "band_gap_with_spin_orbit_eV": 5.81, "least_direct_gap_with_spin_orbit_eV": 5.81}, "structure": {"cell": {"a": 8.235, "b": 9.185, "c": 5.159}, "sites": [["Ba", "2a", 0, 0, 0], ["Ca", "2b", 0, 0.5, 0.4207], ["Ga", "8e", 0.2084, 0.3325, 0.9495], ["O", "4c", 0.1925, 0, 0.5633], ["O", "4d", 0, 0.3262, 0.0786], ["O", "8e", 0.2047, 0.3345, 0.5918]], "relaxed_in": "r²SCAN", "starting_structure": "a measured one from the Crystallography Open Database"}, "ground_state": {"method": "r²SCAN", "program": "dft", "energy_above_hull_meV_per_atom": 0, "band_gap_eV": 3.84, "magnetic_order": "none"}, "notes_on_the_results": {"notes": ["Other k-points, in another valley or along a flat band, lie so near an edge in energy that whether the gap is direct is too close to tell. Taken at face value, the valence band is about as high at a point near k = (0.04, 0.39, 0.03) as at Γ.", "On 45 k-points, with the screening and the empty bands cut off at 100 eV, G₀W₀'s gap is an unconverged 5.41 eV. Extrapolating the mesh, from 24 and 45 points, changes that by −0.02 eV. Extrapolating the basis, by runs with harder PAW files and cutoffs of up to 260 eV on a coarser mesh, and by a remainder that is fitted to higher cutoffs in small cells, changes it by +0.42 eV. The numerical error is about ±0.08 eV, mostly from the basis.", "Spin–orbit coupling changes r²SCAN's gap by under 0.02 eV."]}, "run_times": {"this_property": ["G₀W₀@r²SCAN quasiparticle energies with their ground state, 4 runs (14 atoms): from 11 s (3 k-points, 503 bands, 100 eV screening cutoff) to 64 s (3 k-points, 1,015 bands, 165 eV screening cutoff) on 4 vCPUs (AMD EPYC), summing to 2.6 min.", "G₀W₀@r²SCAN quasiparticle energies with their ground state, 2 runs (14 atoms): 30 s (45 k-points, 503 bands, 100 eV screening cutoff) and 38 s (3 k-points, 1,933 bands, 260 eV screening cutoff) on 16 vCPUs (AMD EPYC).", "r²SCAN single point with band energies, 2 runs (14 atoms, 45 k-points): 8 s (bands at 1 k-point) and 14 s (bands at 16 k-points) on 4 vCPUs (AMD EPYC).", "r²SCAN+SOC single point with band energies (14 atoms, 45 k-points, with a search for the band edges over many further k-points): 19 s on 16 vCPUs (AMD EPYC).", "Together these used 35 vCPU-minutes."]}}